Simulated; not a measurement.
{"formula": "In2Te5", "space_group": "Cc", "property": "Seebeck coefficient against doping and temperature", "of": {"carriers": "holes"}, "method": {"name": "Boltzmann equation at a constant relaxation time, on HSE06's bands with spin–orbit coupling, as our own script fitted them to its levels and r²SCAN's", "program": "The DFT code and BoltzTraP2 26.3.1", "known_error": "In our tests on 16 doped crystals with gaps under 1 eV in r²SCAN, it missed 66 measured coefficients by 20 μV/K in the median, and nine in ten by under 70. Our checks add no k-points between the lines that a note describes, so a value can occasionally be off by several times what they show, above all where many bands cross near an edge, as in a supercell."}, "notes": ["Each mass is that of one parabolic band with as many holes and the same conductivity or Seebeck coefficient.", "The values without an axis are for grains of all orientations side by side. In so low a symmetry the axes are the conductivity's principal ones, which are found anew at each doping and temperature.", "While one sign of carrier conducts, the coefficient depends on how the relaxation time changes with energy, and not on its length. The second set of values has scattering in proportion to the density of states, which in doped crystals missed measurements by more, nearly always falling short, and sometimes had the wrong sign.", "The highest power factor is sought among the dopings of 10¹⁷ to 10²¹ per cm³ that give the coefficient the carriers' own sign, and leave the Fermi level within 0.5 eV of the gap.", "Doping only moves the Fermi level in the static crystal's bands, which is crude at 10²¹ per cm³. Phonon drag and polarons are left out, and whether the crystal can be so doped or so heated isn't calculated.", "The remaining notes are on the crystal's structure and ground state.", "Without spin–orbit coupling, a narrow gap in r²SCAN+rVV10 of a compound of Sb, Te, Hg or Tl can be too wide as well as too narrow."], "caution": "Some of these results are doubtful; see the notes after them.", "values": {"net_doping_per_cm3": [1e+18, 1e+19, 1e+20, 1e+21], "seebeck_coefficient_microvolt_per_K": {"300 K": [544, 348, 170, 43], "600 K": [643, 445, 252, 85], "900 K": [683, 496, 300, 120]}, "seebeck_coefficient_with_scattering_by_density_of_states_microvolt_per_K": {"300 K": [460, 266, 100, 6], "600 K": [567, 370, 180, 37], "900 K": [584, 430, 236, 70]}, "seebeck_coefficient_by_axis_microvolt_per_K": {"best conducting": {"300 K": [538, 342, 164, 36], "600 K": [634, 436, 243, 75], "900 K": [674, 486, 290, 109]}, "second": {"300 K": [556, 360, 179, 53], "600 K": [656, 458, 265, 100], "900 K": [697, 511, 315, 134]}, "third": {"300 K": [553, 358, 184, 56], "600 K": [664, 466, 273, 102], "900 K": [693, 517, 321, 136]}}, "conductivity_over_relaxation_time_1e18_per_ohm_m_s": {"300 K": [0.056, 0.55, 5.1, 30], "600 K": [0.041, 0.41, 3.9, 26], "900 K": [0.031, 0.31, 3.0, 22]}, "conductivity_over_relaxation_time_by_axis_1e18_per_ohm_m_s": {"best conducting": {"300 K": [0.11, 1.1, 10, 55], "600 K": [0.078, 0.77, 7.2, 46], "900 K": [0.057, 0.56, 5.4, 38]}, "second": {"300 K": [0.046, 0.46, 4.5, 30], "600 K": [0.037, 0.37, 3.6, 27], "900 K": [0.031, 0.3, 2.9, 24]}, "third": {"300 K": [0.0087, 0.086, 0.82, 6.5], "600 K": [0.0073, 0.072, 0.7, 5.7], "900 K": [0.0062, 0.061, 0.59, 5.0]}}, "undoped_seebeck_coefficient_microvolt_per_K": {"600 K": -238, "900 K": -191}, "undoped_seebeck_coefficient_with_scattering_by_density_of_states_microvolt_per_K": {"600 K": -810, "900 K": -557}, "undoped_seebeck_coefficient_by_axis_microvolt_per_K": {"best conducting": {"600 K": -304, "900 K": -266}, "second": {"600 K": null, "900 K": null}, "third": {"600 K": -567, "900 K": -423}}, "undoped_conductivity_over_relaxation_time_1e18_per_ohm_m_s": {"600 K": 5.7e-05, "900 K": 0.0053}, "undoped_conductivity_over_relaxation_time_by_axis_1e18_per_ohm_m_s": {"best conducting": {"600 K": 0.00011, "900 K": 0.01}, "second": {"600 K": 4.7e-05, "900 K": 0.0042}, "third": {"600 K": 1.5e-05, "900 K": 0.0016}}, "undoped_carriers_of_each_sign_per_cm3": {"600 K": 530000000000000.0, "900 K": 6.2e+16}, "fermi_level_below_the_valence_band_top_eV": {"300 K": [-0.09, -0.03, 0.04, 0.18], "600 K": [-0.26, -0.14, -0.01, 0.16], "900 K": [-0.45, -0.27, -0.09, 0.13]}, "conductivity_mass_in_electron_masses": {"300 K": [0.51, 0.51, 0.55, 0.93], "600 K": [0.69, 0.7, 0.73, 1.1], "900 K": [0.91, 0.92, 0.95, 1.3]}, "seebeck_mass_in_electron_masses": {"300 K": [1.5, 1.5, 1.6, 1.4], "600 K": [1.6, 1.6, 1.6, 1.5], "900 K": [1.6, 1.6, 1.6, 1.5]}, "highest_power_factor_over_relaxation_time_1e10_W_per_m_K2_s": {"300 K": 15, "600 K": 29, "900 K": 38}, "doping_at_that_power_factor_per_cm3": {"300 K": 1e+20, "600 K": 3e+20, "900 K": 4e+20}, "seebeck_coefficient_at_that_power_factor_microvolt_per_K": {"300 K": 144, "600 K": 171, "900 K": 179}, "gap_of_these_bands_eV": 1.22}, "structure": {"cell": {"a": 4.333, "b": 16.617, "c": 13.64, "beta": 91.17}, "sites": [["In", "4a", 0, 0.0026, 0], ["In", "4a", 0.0111, 0.3845, 0.1692], ["Te", "4a", 0.0116, 0.0102, 0.7115], ["Te", "4a", 0.024, 0.3065, 0.5897], ["Te", "4a", 0.4674, 0.3408, 0.4366], ["Te", "4a", 0.4879, 0.2701, 0.7404], ["Te", "4a", 0.4957, 0.1026, 0.458]], "relaxed_in": "r²SCAN+rVV10", "starting_structure": "a calculated one from the Materials Project"}, "ground_state": {"method": "r²SCAN+rVV10", "program": "dft", "energy_above_hull_meV_per_atom": 0, "magnetic_order": "none"}, "notes_on_the_results": {"notes": ["The bands are r²SCAN's, corrected by a fit to HSE06's own levels at 48 k-points. Near the edges the fit misses a point that is left out of it by about 7 meV, on average.", "The bands have a gap of 1.22 eV, against a gap of 0.97 eV in r²SCAN with spin–orbit coupling.", "The sums count the calculated bands' states within 1.2 eV of the band edges, with BoltzTraP2's limit on the Fermi function's argument (fd._FD_XMAX) set to 60. For the second set, our script finds the mean squared velocity at each energy in bins of 0.005 meV, on up to eight randomly shifted k-meshes.", "BoltzTraP2 interpolated the bands from 3,403 k-points that symmetry leaves distinct, and misses further points near the edges by about 2 meV. The crystal's lattice planes lie up to 13.6 Å apart, so each k-point near a band edge was put on a line of 16 across the zone, at right angles to those planes. As a check, the sums were repeated with lines of half as many, and with a Fourier series that is smoother from one line to the next, each time with other random shifts. That changes the given tables of Seebeck coefficients and conductivities by 3% or less, with a coefficient's size taken as at least 86 μV/K and at most 500. Any that it changes by over 5%, or doesn't give, is null, as is an axis's coefficient wherever its conductivity is. So is any mass or power factor that rests on one, or itself changes by over 10%, or whose best doping isn't settled.", "The undoped crystal's own electrons and holes change the coefficient by 10 μV/K or more up to 10¹⁸ per cm³ at 900 K, and the second set's often at heavier doping and lower temperature too. Those values hang on the gap, and on giving electrons and holes the same relaxation time.", "The undoped values hang on the gap, and the coefficient above all on the assumption that electrons and holes have the same relaxation time. At 600 and 900 K they hold only for a perfect crystal, since a real one's defects can outnumber so few carriers. At 300 K so few carriers cross the gap that they aren't given."]}, "run_times": {"this_property": ["r²SCAN single point (14 atoms, 24 k-points): 15 s on 4 vCPUs (AMD EPYC).", "r²SCAN single point (14 atoms, 96 k-points): 16 s on 16 vCPUs (AMD EPYC).", "r²SCAN single point with band energies, 3 runs (14 atoms, 24 k-points): from 15 s (bands at 51 k-points) to 18 s (bands at 67 k-points) on 16 vCPUs (AMD EPYC), summing to 50 s.", "r²SCAN+SOC single point with band energies, 51 runs (14 atoms, 24 k-points): from 23 s (bands at 5 k-points) to 14 min (bands at 73 k-points) on 16 vCPUs, summing to 3.1 h.", "Gaussian-process model of a hybrid's correction to the bands, 4 runs: 2 to 6 s each on 4 vCPUs (AMD EPYC), summing to 16 s.", "HSE06+SOC single point with band energies, 7 runs (14 atoms, 12 k-points, bands at 6 k-points, light settings): 3.9 to 6.3 min each on 32 vCPUs (AMD EPYC), summing to 33 min.", "BoltzTraP2, band interpolation and Boltzmann transport (14 atoms, 30 bands, 3,403 irreducible k-points): 2.5 min on 16 vCPUs (AMD EPYC).", "BoltzTraP2, band interpolation and Boltzmann transport, 2 runs (14 atoms, 30 bands): 1.9 min (1,710 irreducible k-points) and 2.4 min (3,403 irreducible k-points) on 4 vCPUs (AMD EPYC).", "Together these used 68 vCPU-hours."]}}